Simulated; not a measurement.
{"formula": "Mo2N", "space_group": "I4_1/amd", "property": "the elastic constants, and the bulk, shear and Young's moduli", "method": {"name": "small strains, starting from the crystal as relaxed in OFR2", "program": "VASP 6.6.1", "run_in": "OFR2", "as_run": ["VASP strained the relaxed crystal, in OFR2."], "in_general": "The cell is strained slightly along each independent direction, its atoms are relaxed, and the elastic constants are read from the stresses, in the ground state's own method and magnetic order. The moduli are Hill's means for a dense polycrystal at 0 K. They say how a perfect crystal gives at first, and nothing of when it yields or breaks. Our DFT code, VASP or ABINIT gives the forces and stresses, and our own scripts fit the constants to them. Outside our DFT code they also relax the atoms, and they correct VASP's stress for its cutoff."}, "notes": ["VASP strained the relaxed crystal, in OFR2."], "caution": "Some of these results are doubtful; see the notes after them.", "values": {"bulk_modulus_in_GPa": 321, "shear_modulus_in_GPa": 92, "Young's_modulus_in_GPa": 251}, "structure": {"origin_choice": 2, "cell": {"a": 4.239, "c": 7.915}, "sites": [["Mo", "8e", 0, 0.25, 0.1386], ["N", "4a", 0, 0.75, 0.125]], "relaxed_in": "OFR2", "starting_structure": "a measured one from the Crystallography Open Database"}, "notes_on_the_results": {"notes": ["Elastic constants in GPa (atoms relaxed under strains of about 2%, x along a and y in the plane of a and b): C₁₁ = 564, C₁₂ = 161, C₁₃ = 257, C₃₃ = 417, C₄₄ = 46.2, C₆₆ = 156.", "A polycrystal, by Hill's mean: bulk modulus 321 GPa, shear modulus 91.8 GPa, Young's modulus 251 GPa, Poisson's ratio 0.37. The crystal is so anisotropic that the mean is only a rough guide, since Reuss's and Voigt's bounds put the shear modulus between 75.8 and 108 GPa.", "The constants are rough, as the different strains' results disagree by up to 51 GPa.", "A strain moves atoms by up to 0.07 Å, so a constant may depend on the strain's size."], "on_the_method": {"caveats": ["The constants are rough, as the different strains' results disagree by up to 51 GPa."]}}, "run_times": {"this_calculation": ["The learned potential PET-OMat, finite-difference Hessian to precondition DFT's relaxation, 5 runs (6 atoms): 10 to 12 s each on 4 vCPUs (AMD EPYC), summing to 55 s.", "VASP, OFR2 relaxation in a fixed cell for the elastic constants, 4 runs (6 atoms, 16×16×16 k-mesh): from 8.1 min (3 steps) to 61 min (8 steps) on 32 vCPUs, summing to 2.2 h.", "VASP, OFR2 relaxation in a fixed cell for the elastic constants (6 atoms, 16×16×16 k-mesh, 3 steps): 7.8 min on 16 vCPUs (AMD EPYC).", "VASP, OFR2 single point for the elastic constants (6 atoms, 16×16×16 k-mesh): 2.3 min on 16 vCPUs (Intel Xeon).", "Together these used 73 vCPU-hours."]}}